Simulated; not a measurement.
{"formula": "Ga2Sn3", "space_group": "R-3c", "property": "relaxed structure and formation energy", "method": {"name": "r²SCAN", "program": "dft", "known_error": "On alloys and other crystals with few anions or none in our tests, it missed measured formation enthalpies by 0.05 eV per atom and volumes by 1.5% on average. Its competing phases and elements may have used any of our builds. Put on one zero, their energies agreed within 0.13 meV per atom in nine of ten, but about one magnetic run in fifty ended in another state."}, "notes": ["A learned potential took the relaxation's first steps, and DFT finished it. No distortion of lower symmetry was looked for, except any that an order of spins or orbitals brings, so the crystal may be unstable against one.", "The values with spin–orbit coupling rest on a further run, with no atom moved. All the others leave it out.", "The hull is built from a list of measured and predicted phases of these elements, in the same method. Most of those were relaxed by a learned potential and then loosely by DFT, which in a few left the potential's cell as it was.", "The states at the Fermi level are averaged over about 0.1 eV.", "The formation energy is relative to α-Ga and grey Sn.", "Our list of phases has no other structure of this formula, so none was compared.", "r²SCAN puts grey tin, the reference for Sn, about 0.1 eV per atom too far below white tin, the metal (against the real difference in Mehl et al., arXiv:2010.07168). So a metal's formation energy can be about 0.1 eV too high for each Sn atom, as our fit to measured intermetallics also finds, with a wide scatter. That changes its energy above the hull only where elemental Sn is a competing phase."], "structure": {"cell": {"a": 7.505, "c": 15.206}, "sites": [["Ga", "12c", 0, 0, 0.0907], ["Sn", "18e", 0.2571, 0, 0.25]], "relaxed_in": "r²SCAN", "before_relaxation": {"source": "a calculated one from the Alexandria database", "space_group": "R-3c", "cell": {"a": 7.597, "c": 15.303}, "sites": [["Ga", "12c", 0, 0, 0.0912], ["Sn", "18e", 0.256, 0, 0.25]]}}, "values": {"formation_energy_eV_per_atom": 0.215, "energy_above_hull_meV_per_atom": 215, "cohesive_energy_eV_per_atom": 2.88, "band_gap_eV": 0.0, "states_at_fermi_level_per_eV_per_atom": 0.54, "unenhanced_sommerfeld_coefficient_mJ_per_K2_per_mol_of_atoms": 1.28, "density_g_per_cm3": 6.66, "volume_Å3_per_atom": 24.72, "magnetic_order": "none", "formation_energy_with_spin_orbit_eV_per_atom": 0.218, "band_gap_with_spin_orbit_eV": 0.0, "states_at_fermi_level_with_spin_orbit_per_eV_per_atom": 0.54, "dimensions_of_bonding": 3, "is_polar": false, "nearest_neighbours_Å": {"Ga–Ga": 2.76, "Ga–Sn": 2.83}, "neighbours": {"Ga": "1 Ga at 2.76 Å and 6 Sn (3 at 2.83 and 3 at 3.10 Å)", "Sn": "4 Ga (2 at 2.83 and 2 at 3.10 Å) and 4 Sn at 3.34 Å"}, "lowest_mixture_of_other_formulas": [{"formula": "Sn", "share_of_atoms": 0.6}, {"formula": "Ga", "share_of_atoms": 0.4}], "energy_above_that_mixture_meV_per_atom": 215}, "notes_on_the_results": {"notes": ["No moments survive from a start with parallel spins."]}, "run_times": {"relaxation_and_ground_state": ["The learned potential PET-MAD, first guess at the structure, which DFT may not use (10 atoms): 14 s on 4 vCPUs (AMD EPYC).", "r²SCAN single point, 4 runs (10 atoms): from 5 s (175 k-points, light settings) to 9 s (500 k-points) on 4 vCPUs (AMD EPYC), summing to 28 s.", "r²SCAN relaxation (10 atoms, 175 k-points, 6 steps): 4 s on 16 vCPUs (AMD EPYC).", "r²SCAN single point with band energies (10 atoms, 243 k-points, bands at 116 k-points): 9 s on 16 vCPUs (Intel Xeon).", "r²SCAN single point with density of states (10 atoms, 80 k-points, 640-point k-mesh for the density of states): 8 s on 4 vCPUs (AMD EPYC).", "r²SCAN+SOC single point with density of states (10 atoms, 80 k-points, 640-point k-mesh for the density of states): 21 s on 16 vCPUs (Intel Xeon).", "Together these used 12 vCPU-minutes."]}}